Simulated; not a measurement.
{"formula": "Sc3Fe7B2", "space_group": "R-3m", "property": "magnetic ground state among collinear orders", "method": {"name": "r²SCAN", "program": "dft", "known_error": "On metals of V to Ni other than oxides and halides in our tests, it told rightly whether a magnet has a net moment or is an antiferromagnet in 82 of 96, made strong magnets' net moments 14% too large on average, and gave moments to 13 of 22 that have no magnetic order. Its competing phases and elements may have used any of our builds. Put on one zero, their energies agreed within 0.13 meV per atom in nine of ten, but about one magnetic run in fifty ended in another state."}, "notes": ["The moments are spins alone, and a site's is that within a sphere whose radius is about 0.4 of its atom's shortest bond.", "A label such as Sc1 counts that element's sites, in the structure's order.", "Moments that are too large can reverse the polarisation's sign, as they do in iron.", "r²SCAN puts the magnetic metals Cr, Fe and Co too low in energy beside many of their compounds, so one that has been made can seem unstable, most of all where that element is among its competing phases.", "In our tests r²SCAN made most magnetic metals' net moments too large, a few by over half. A weak moment can be several times too large, and even a large one may not be real."], "caution": "Some of these results are doubtful; see the notes after them.", "structure": {"cell": {"a": 4.986, "c": 21.235}, "sites": [["Sc", "3a", 0, 0, 0], ["Sc", "6c", 0, 0, 0.143], ["Fe", "3b", 0, 0, 0.5], ["Fe", "18h", 0.1666, 0.8334, 0.2622], ["B", "6c", 0, 0, 0.3326]], "relaxed_in": "r²SCAN", "starting_structure": "a calculated one from the Alexandria database"}, "values": {"magnetic_order": "ferrimagnetic", "kind_of_order_is_decided_in_this_method": true, "net_moment_μB_per_formula_unit": 12.63, "magnetisation_T": 0.97, "site_moments_μB": {"Sc1": -0.46, "Sc2": -0.56, "Fe1": 2.62, "Fe2": 2.21, "B": -0.18}, "spin_polarisation_at_fermi_level_percent": -4, "list_of_orders": [{"order": "parallel spins on Fe1 and Fe2 with Sc2 opposed", "energy_meV_per_magnetic_atom": 0}, {"order": "spins opposed in none of the Fe1–Fe2 pairs at 2.49 Å, none of the Fe2–Fe2 pairs at 2.49 Å and all at 3.02 Å", "energy_meV_per_magnetic_atom": 22}, {"order": "spins opposed in half of the Fe1–Fe2 pairs at 2.49 Å, none of the Fe2–Fe2 pairs at 2.49 Å and all at 3.02 Å", "energy_meV_per_magnetic_atom": 115}, {"order": "spins opposed in all of the Fe1–Fe2 pairs at 2.49 Å, 1/3 of the Fe2–Fe2 pairs at 2.49 Å and 1/3 at 3.02 Å", "energy_meV_per_magnetic_atom": 312}]}, "ground_state": {"method": "r²SCAN", "program": "dft", "energy_above_hull_meV_per_atom": 49}, "notes_on_the_results": {"notes": ["By their coarse meshes of k-points, the list's energies can be several meV off.", "The polarisation is averaged over about 0.1 eV, and is negative since it favours the minority spin.", "This is the lowest state found from 18 collinear starts. The list's distances and energies, per Fe, are from rougher runs with fewer k-points, on the structure relaxed from parallel spins. With the two compared states relaxed and with the full k-points, the best other state whose large spins aren't parallel lies 20 meV per Fe higher. The list leaves out further states, from +122 up."]}}